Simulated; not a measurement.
{"material": "amorphous Si₀.₆Zn₀.₄O₁.₆ on 4H-SiC", "family": "amorphous insulators on GaN and silicon carbide", "design": {"channel": "4H-SiC", "host": "Si", "guest": "Zn", "share": 0.4, "nitrogen": 0}, "what": "one periodic stack of amorphous Si₀.₆Zn₀.₄O₁.₆ and 4H-SiC(0001), with two interfaces", "formula": "Zn18C120H24O84Si147", "method": "Quenched from the melt with the learned potential PET-MAD, and partly relaxed in r²SCAN with the channel's inner planes held. The barriers use this stack's line-up, HSE06 edges for the channel, and dielectric-dependent PBE0 edges for the vibrating glass. The channel is two mirrored halves, whose backs are capped with hydrogen and face each other across a gap.", "check_against_measurements": {"summary": "Barriers for holes were compared with 18 photoemission values from three groups, mostly of simple oxides on GaN. A change of insulator within one group's values was 0.63 eV off, against 1.03 eV for predicting no change, but among the metal oxides alone it was hardly better than predicting no change. Barriers for electrons failed the same check (1.6 eV off, no better than no change), and oxynitrides, the interface's own dipole and the other properties are unchecked.", "properties": {"barrier for holes": {"bar": "missed, with an error in a change of 0.63 eV, where 0.5 was allowed and predicting no change gives 1.03", "least_change_taken_as_resolved": "0.65 eV"}}, "failed": {"barrier for electrons": "an error in a change of 1.63 eV, against a bar of 0.50 and 1.60 for predicting no change"}}, "known_limit": "Against 12 measured cases on GaN and SiC, ten of this method's conduction edges were within about 0.8 eV, as often high as low. MgO's was about 3 eV too low, and that of an oxide of Al and Ti 1.5 eV too high. So a change in the barrier for electrons between insulators was no better than predicting none.", "caveats": ["By our own rule, a cell is partly crystallised if its cations' strongest Bragg peak is over half a perfect crystal's. Glassy ones have 0.15 to 0.4 of it, and some lie between.", "The hybrid's gaps of these glasses can miss those of real films by about 2 eV either way. Silica's is 9.9 eV against a measured 8.9 (Afanas'ev and Stesmans, 2000), and MgO's barriers on GaN are 2.3 eV for holes and 0.1 for electrons, against a measured 1.2 and 2.8 (Supardan and colleagues, 2019)."], "against_photoemission": "This very pair wasn't compared. In the check's SiO₂ on 4H-SiC, the insulator's conduction edge over the channel's valence edge is 0.13 eV above one group's measured value, and the barrier for holes is 0.88 eV above one group's measured value. This design may miss by another amount.", "quench_ps": 14.1, "partly_crystallised": false, "strongest_bragg_peak_of_the_cations": 0.194, "barriers_ev": {"electrons": 0.723, "holes": 3.156}, "r2scan_gap_at_one_k_point_ev": 2.074, "largest_force_left_ev_angstrom": 0.075, "structure_from_learned_potential": {"lattice_angstrom": [[9.228, 5.328, 0.0], [-9.228, 5.328, 0.0], [0.0, 0.0, 47.291]], "sites_fractional": [["Si", 0.9993, 0.5043, 0.5781], ["Si", 0.1671, 0.8389, 0.5775], ["Si", 0.0016, 0.0029, 0.5794], ["Si", 0.1634, 0.3408, 0.5791], ["Si", 0.3341, 0.6729, 0.5805], ["Si", 0.3387, 0.1761, 0.5807], ["Si", 0.4995, 0.5034, 0.5793], ["Si", 0.6652, 0.8414, 0.5815], ["Si", 0.5, 0.005, 0.5802], ["Si", 0.6652, 0.3393, 0.5793], ["Si", 0.8358, 0.6727, 0.5789], ["Si", 0.836, 0.1749, 0.579], ["C", 0.1675, 0.6716, 0.5662], ["C", 0.3334, 0.0068, 0.5664], ["C", 0.1682, 0.1728, 0.5679], ["C", 0.3335, 0.5051, 0.5669], ["C", 0.5, 0.8375, 0.5664], ["C", 0.5002, 0.3386, 0.5651], ["C", 0.6669, 0.6727, 0.5677], ["C", 0.8344, 0.0047, 0.5673], ["C", 0.6675, 0.1721, 0.5668], ["C", 0.8328, 0.5047, 0.5661], ["C", 0.0007, 0.8378, 0.5647], ["C", 0.9998, 0.3387, 0.5643], ["Si", 0.1671, 0.6675, 0.5261], ["Si", 0.3335, 0.0015, 0.5264], ["Si", 0.1671, 0.1677, 0.5268], ["Si", 0.3334, 0.5009, 0.5265], ["Si", 0.5001, 0.8338, 0.5267], ["Si", 0.4998, 0.3339, 0.5259], ["Si", 0.6665, 0.6679, 0.5268], ["Si", 0.8331, 0.0005, 0.5267], ["Si", 0.6667, 0.1676, 0.5266], ["Si", 0.833, 0.5005, 0.5261], ["Si", 0.0001, 0.834, 0.5256], ["Si", 0.9998, 0.334, 0.5255], ["C", 0.1667, 0.5, 0.513], ["C", 0.3333, 0.8333, 0.513], ["C", 0.1667, 1.0, 0.513], ["C", 0.3333, 0.3333, 0.513], ["C", 0.5, 0.6667, 0.513], ["C", 0.5, 0.1667, 0.513], ["C", 0.6667, 0.5, 0.513], ["C", 0.8333, 0.8333, 0.513], ["C", 0.6667, 1.0, 0.513], ["C", 0.8333, 0.3333, 0.513], ["C", 0.0, 0.6667, 0.513], ["C", 0.0, 0.1667, 0.513], ["Si", 0.1667, 0.5, 0.473], ["Si", 0.3333, 0.8333, 0.473], ["Si", 0.1667, 1.0, 0.473], ["Si", 0.3333, 0.3333, 0.473], ["Si", 0.5, 0.6667, 0.473], ["Si", 0.5, 0.1667, 0.473], ["Si", 0.6667, 0.5, 0.473], ["Si", 0.8333, 0.8333, 0.473], ["Si", 0.6667, 1.0, 0.473], ["Si", 0.8333, 0.3333, 0.473], ["Si", 0.0, 0.6667, 0.473], ["Si", 0.0, 0.1667, 0.473], ["C", 0.1667, 0.6667, 0.4597], ["C", 0.3333, 0.0, 0.4597], ["C", 0.1667, 0.1667, 0.4597], ["C", 0.3333, 0.5, 0.4597], ["C", 0.5, 0.8333, 0.4597], ["C", 0.5, 0.3333, 0.4597], ["C", 0.6667, 0.6667, 0.4597], ["C", 0.8333, 0.0, 0.4597], ["C", 0.6667, 0.1667, 0.4597], ["C", 0.8333, 0.5, 0.4597], ["C", 0.0, 0.8333, 0.4597], ["C", 0.0, 0.3333, 0.4597], ["Si", 0.1667, 0.6667, 0.4197], ["Si", 0.3333, 0.0, 0.4197], ["Si", 0.1667, 0.1667, 0.4197], ["Si", 0.3333, 0.5, 0.4197], ["Si", 0.5, 0.8333, 0.4197], ["Si", 0.5, 0.3333, 0.4197], ["Si", 0.6667, 0.6667, 0.4197], ["Si", 0.8333, 0.0, 0.4197], ["Si", 0.6667, 0.1667, 0.4197], ["Si", 0.8333, 0.5, 0.4197], ["Si", 0.0, 0.8333, 0.4197], ["Si", 0.0, 0.3333, 0.4197], ["C", 1.0, 0.5, 0.4066], ["C", 0.1667, 0.8333, 0.4066], ["C", 0.0, 0.0, 0.4066], ["C", 0.1667, 0.3333, 0.4066], ["C", 0.3333, 0.6667, 0.4066], ["C", 0.3333, 0.1667, 0.4066], ["C", 0.5, 0.5, 0.4066], ["C", 0.6667, 0.8333, 0.4066], ["C", 0.5, 1.0, 0.4066], ["C", 0.6667, 0.3333, 0.4066], ["C", 0.8333, 0.6667, 0.4066], ["C", 0.8333, 0.1667, 0.4066], ["Si", 1.0, 0.5, 0.3665], ["Si", 0.1667, 0.8333, 0.3665], ["Si", 0.0, 0.0, 0.3665], ["Si", 0.1667, 0.3333, 0.3665], ["Si", 0.3333, 0.6667, 0.3665], ["Si", 0.3333, 0.1667, 0.3665], ["Si", 0.5, 0.5, 0.3665], ["Si", 0.6667, 0.8333, 0.3665], ["Si", 0.5, 1.0, 0.3665], ["Si", 0.6667, 0.3333, 0.3665], ["Si", 0.8333, 0.6667, 0.3665], ["Si", 0.8333, 0.1667, 0.3665], ["C", 0.1667, 0.6667, 0.3532], ["C", 0.3333, 0.0, 0.3532], ["C", 0.1667, 0.1667, 0.3532], ["C", 0.3333, 0.5, 0.3532], ["C", 0.5, 0.8333, 0.3532], ["C", 0.5, 0.3333, 0.3532], ["C", 0.6667, 0.6667, 0.3532], ["C", 0.8333, 0.0, 0.3532], ["C", 0.6667, 0.1667, 0.3532], ["C", 0.8333, 0.5, 0.3532], ["C", 0.0, 0.8333, 0.3532], ["C", 0.0, 0.3333, 0.3532], ["H", 0.1667, 0.6667, 0.3305], ["H", 0.3333, 0.0, 0.3305], ["H", 0.1667, 0.1667, 0.3305], ["H", 0.3333, 0.5, 0.3305], ["H", 0.5, 0.8333, 0.3305], ["H", 0.5, 0.3333, 0.3305], ["H", 0.6667, 0.6667, 0.3305], ["H", 0.8333, 0.0, 0.3305], ["H", 0.6667, 0.1667, 0.3305], ["H", 0.8333, 0.5, 0.3305], ["H", 0.0, 0.8333, 0.3305], ["H", 0.0, 0.3333, 0.3305], ["Si", 0.9851, 0.4867, 0.9965], ["Si", 0.1702, 0.8365, 0.996], ["Si", 0.0015, 0.0002, 0.9996], ["Si", 0.1682, 0.3342, 0.0002], ["Si", 0.3422, 0.6725, 0.9973], ["Si", 0.3324, 0.1713, 0.9992], ["Si", 0.5009, 0.4999, 0.0016], ["Si", 0.6686, 0.83, 0.0015], ["Si", 0.5035, 0.0061, 0.0007], ["Si", 0.6631, 0.3323, 0.0028], ["Si", 0.8351, 0.6671, 0.9993], ["Si", 0.8282, 0.1562, 0.0008], ["C", 0.1642, 0.6624, 0.0081], ["C", 0.3329, 0.0022, 0.0116], ["C", 0.1671, 0.1681, 0.0136], ["C", 0.3343, 0.5038, 0.0132], ["C", 0.5019, 0.8365, 0.0133], ["C", 0.497, 0.3322, 0.0146], ["C", 0.6683, 0.6642, 0.0139], ["C", 0.8339, 0.9955, 0.0143], ["C", 0.6686, 0.1677, 0.0149], ["C", 0.833, 0.5003, 0.0135], ["C", 0.0037, 0.8328, 0.0121], ["C", 0.9975, 0.3291, 0.0115], ["Si", 0.1658, 0.6656, 0.0513], ["Si", 0.3325, 0.0003, 0.0525], ["Si", 0.1669, 0.1669, 0.0532], ["Si", 0.3334, 0.5012, 0.0531], ["Si", 0.5, 0.8337, 0.0532], ["Si", 0.4988, 0.3328, 0.0539], ["Si", 0.6673, 0.6661, 0.0535], ["Si", 0.8336, 0.9993, 0.0536], ["Si", 0.667, 0.1665, 0.054], ["Si", 0.8341, 0.5007, 0.0532], ["Si", 0.0012, 0.8332, 0.0524], ["Si", 0.9996, 0.333, 0.0526], ["C", 0.1667, 0.5, 0.0664], ["C", 0.3333, 0.8333, 0.0664], ["C", 0.1667, 1.0, 0.0664], ["C", 0.3333, 0.3333, 0.0664], ["C", 0.5, 0.6667, 0.0664], ["C", 0.5, 0.1667, 0.0664], ["C", 0.6667, 0.5, 0.0664], ["C", 0.8333, 0.8333, 0.0664], ["C", 0.6667, 1.0, 0.0664], ["C", 0.8333, 0.3333, 0.0664], ["C", 0.0, 0.6667, 0.0664], ["C", 0.0, 0.1667, 0.0664], ["Si", 0.1667, 0.5, 0.1065], ["Si", 0.3333, 0.8333, 0.1065], ["Si", 0.1667, 1.0, 0.1065], ["Si", 0.3333, 0.3333, 0.1065], ["Si", 0.5, 0.6667, 0.1065], ["Si", 0.5, 0.1667, 0.1065], ["Si", 0.6667, 0.5, 0.1065], ["Si", 0.8333, 0.8333, 0.1065], ["Si", 0.6667, 1.0, 0.1065], ["Si", 0.8333, 0.3333, 0.1065], ["Si", 0.0, 0.6667, 0.1065], ["Si", 0.0, 0.1667, 0.1065], ["C", 0.1667, 0.6667, 0.1198], ["C", 0.3333, 0.0, 0.1198], ["C", 0.1667, 0.1667, 0.1198], ["C", 0.3333, 0.5, 0.1198], ["C", 0.5, 0.8333, 0.1198], ["C", 0.5, 0.3333, 0.1198], ["C", 0.6667, 0.6667, 0.1198], ["C", 0.8333, 0.0, 0.1198], ["C", 0.6667, 0.1667, 0.1198], ["C", 0.8333, 0.5, 0.1198], ["C", 0.0, 0.8333, 0.1198], ["C", 0.0, 0.3333, 0.1198], ["Si", 0.1667, 0.6667, 0.1597], ["Si", 0.3333, 0.0, 0.1597], ["Si", 0.1667, 0.1667, 0.1597], ["Si", 0.3333, 0.5, 0.1597], ["Si", 0.5, 0.8333, 0.1597], ["Si", 0.5, 0.3333, 0.1597], ["Si", 0.6667, 0.6667, 0.1597], ["Si", 0.8333, 0.0, 0.1597], ["Si", 0.6667, 0.1667, 0.1597], ["Si", 0.8333, 0.5, 0.1597], ["Si", 0.0, 0.8333, 0.1597], ["Si", 0.0, 0.3333, 0.1597], ["C", 1.0, 0.5, 0.1729], ["C", 0.1667, 0.8333, 0.1729], ["C", 0.0, 0.0, 0.1729], ["C", 0.1667, 0.3333, 0.1729], ["C", 0.3333, 0.6667, 0.1729], ["C", 0.3333, 0.1667, 0.1729], ["C", 0.5, 0.5, 0.1729], ["C", 0.6667, 0.8333, 0.1729], ["C", 0.5, 1.0, 0.1729], ["C", 0.6667, 0.3333, 0.1729], ["C", 0.8333, 0.6667, 0.1729], ["C", 0.8333, 0.1667, 0.1729], ["Si", 1.0, 0.5, 0.213], ["Si", 0.1667, 0.8333, 0.213], ["Si", 0.0, 0.0, 0.213], ["Si", 0.1667, 0.3333, 0.213], ["Si", 0.3333, 0.6667, 0.213], ["Si", 0.3333, 0.1667, 0.213], ["Si", 0.5, 0.5, 0.213], ["Si", 0.6667, 0.8333, 0.213], ["Si", 0.5, 1.0, 0.213], ["Si", 0.6667, 0.3333, 0.213], ["Si", 0.8333, 0.6667, 0.213], ["Si", 0.8333, 0.1667, 0.213], ["C", 0.1667, 0.6667, 0.2263], ["C", 0.3333, 0.0, 0.2263], ["C", 0.1667, 0.1667, 0.2263], ["C", 0.3333, 0.5, 0.2263], ["C", 0.5, 0.8333, 0.2263], ["C", 0.5, 0.3333, 0.2263], ["C", 0.6667, 0.6667, 0.2263], ["C", 0.8333, 0.0, 0.2263], ["C", 0.6667, 0.1667, 0.2263], ["C", 0.8333, 0.5, 0.2263], ["C", 0.0, 0.8333, 0.2263], ["C", 0.0, 0.3333, 0.2263], ["H", 0.1667, 0.6667, 0.2489], ["H", 0.3333, 0.0, 0.2489], ["H", 0.1667, 0.1667, 0.2489], ["H", 0.3333, 0.5, 0.2489], ["H", 0.5, 0.8333, 0.2489], ["H", 0.5, 0.3333, 0.2489], ["H", 0.6667, 0.6667, 0.2489], ["H", 0.8333, 0.0, 0.2489], ["H", 0.6667, 0.1667, 0.2489], ["H", 0.8333, 0.5, 0.2489], ["H", 0.0, 0.8333, 0.2489], ["H", 0.0, 0.3333, 0.2489], ["Zn", 0.6825, 0.3507, 0.7937], ["O", 0.3031, 0.9407, 0.7323], ["Si", 0.9548, 0.1162, 0.8702], ["O", 0.0163, 0.4088, 0.8369], ["O", 0.86, 0.2005, 0.6133], ["Zn", 0.3152, 0.032, 0.6981], ["O", 0.2844, 0.1871, 0.6998], ["Zn", 0.6826, 0.8304, 0.8092], ["O", 0.7918, 0.8636, 0.6626], ["O", 0.5197, 0.0264, 0.9665], ["O", 0.801, 0.1224, 0.967], ["Zn", 0.3371, 0.8578, 0.6333], ["O", 0.1959, 0.3868, 0.7135], ["O", 0.0007, 0.9993, 0.9663], ["O", 0.2869, 0.1577, 0.8221], ["Si", 0.3827, 0.0758, 0.8238], ["O", 0.5055, 0.4921, 0.8738], ["O", 0.2478, 0.6234, 0.6731], ["O", 0.494, 0.4871, 0.6145], ["O", 0.3065, 0.5727, 0.8867], ["O", 0.282, 0.8033, 0.9095], ["O", 0.6936, 0.0429, 0.6599], ["Zn", 0.9976, 0.9965, 0.7814], ["O", 0.6812, 0.4903, 0.8179], ["Si", 0.3238, 0.744, 0.8814], ["O", 0.831, 0.1627, 0.8604], ["O", 0.1886, 0.6594, 0.749], ["O", 0.5068, 0.5358, 0.7034], ["Zn", 0.0549, 0.067, 0.931], ["O", 0.4398, 0.8678, 0.7694], ["Si", 0.8664, 0.7868, 0.679], ["Zn", 0.1534, 0.2999, 0.7526], ["Zn", 0.3863, 0.5574, 0.7288], ["O", 0.7568, 0.4755, 0.9238], ["O", 0.3657, 0.2043, 0.6154], ["O", 0.7958, 0.2558, 0.7167], ["Si", 0.4298, 0.5237, 0.8992], ["O", 0.4849, 0.4862, 0.967], ["O", 0.1416, 0.3554, 0.6134], ["Si", 0.5361, 0.7684, 0.9443], ["O", 0.5267, 0.6532, 0.8005], ["O", 0.3102, 0.4812, 0.7673], ["O", 0.0351, 0.6635, 0.8065], ["O", 0.9247, 0.8668, 0.7095], ["Si", 0.6047, 0.4799, 0.6898], ["Zn", 0.848, 0.6635, 0.8105], ["O", 0.2631, 0.3552, 0.6604], ["O", 0.3826, 0.6975, 0.9628], ["O", 0.5386, 0.3751, 0.6617], ["O", 0.9861, 0.3547, 0.6604], ["O", 0.9295, 0.4407, 0.9628], ["O", 0.7797, 0.3897, 0.8662], ["O", 0.9937, 0.4892, 0.6127], ["O", 0.7607, 0.6166, 0.6801], ["O", 0.8555, 0.8341, 0.7979], ["Si", 0.1986, 0.2427, 0.825], ["O", 0.3285, 0.6752, 0.6149], ["O", 0.6631, 0.8093, 0.9674], ["O", 0.9115, 0.9599, 0.8574], ["O", 0.6494, 0.3532, 0.6136], ["Zn", 0.9594, 0.2883, 0.8009], ["O", 0.3333, 0.2025, 0.9643], ["O", 0.1937, 0.697, 0.8571], ["Si", 0.8143, 0.1683, 0.7433], ["O", 0.0142, 0.6781, 0.9246], ["Zn", 0.6343, 0.4381, 0.8583], ["Zn", 0.8526, 0.1775, 0.6787], ["Zn", 0.0851, 0.4939, 0.6944], ["O", 0.5208, 0.6577, 0.92], ["O", 0.294, 0.42, 0.822], ["Si", 0.6607, 0.0713, 0.9463], ["O", 0.0111, 0.8254, 0.66], ["Zn", 0.3166, 0.5322, 0.6431], ["O", 0.1947, 0.8568, 0.9614], ["O", 0.8106, 0.7413, 0.9113], ["O", 0.5105, 0.7695, 0.6634], ["O", 0.1354, 0.9519, 0.912], ["O", 0.9813, 0.1335, 0.9032], ["O", 0.1529, 0.838, 0.6133], ["O", 0.6498, 0.3917, 0.7122], ["O", 0.3589, 0.9058, 0.6738], ["O", 0.9491, 0.5347, 0.7105], ["O", 0.2691, 0.6404, 0.8086], ["Si", 0.327, 0.8141, 0.7427], ["O", 0.6504, 0.3264, 0.9689], ["Si", 0.9673, 0.0287, 0.7188], ["Zn", 0.5953, 0.0237, 0.8536], ["O", 0.6005, 0.9248, 0.9278], ["Si", 0.9932, 0.3486, 0.6268], ["Si", 0.5535, 0.0127, 0.7858], ["O", 0.62, 0.9704, 0.8125], ["Si", 0.8455, 0.3183, 0.8469], ["O", 0.4869, 0.1248, 0.8502], ["Si", 0.2088, 0.2757, 0.6896], ["Si", 0.359, 0.5591, 0.7985], ["Si", 0.0055, 0.8352, 0.6263], ["Si", 0.6668, 0.8908, 0.6496], ["O", 0.7181, 0.2167, 0.9273], ["O", 0.4128, 0.7672, 0.7174], ["O", 0.0761, 0.0859, 0.7459], ["O", 0.3415, 0.377, 0.9191], ["Si", 0.1921, 0.725, 0.8227], ["O", 0.4876, 0.1204, 0.7946], ["O", 0.1916, 0.3419, 0.9654], ["Zn", 0.0139, 0.5833, 0.7668], ["O", 0.863, 0.6939, 0.6133], ["O", 0.0757, 0.1865, 0.8004], ["O", 0.0087, 0.9801, 0.6139], ["Zn", 0.9525, 0.8744, 0.8881], ["Si", 0.7733, 0.3672, 0.9449], ["Si", 0.3859, 0.7738, 0.6831], ["O", 0.9609, 0.28, 0.7601], ["O", 0.4804, 0.8404, 0.8693], ["Si", 0.8017, 0.4157, 0.7241], ["O", 0.8215, 0.0325, 0.7293], ["O", 0.4925, 0.0049, 0.6136], ["Si", 0.5086, 0.3508, 0.6285], ["O", 0.7786, 0.2668, 0.8149], ["O", 0.0245, 0.1428, 0.6919], ["O", 0.8112, 0.4434, 0.7589], ["O", 0.2759, 0.9013, 0.8193], ["O", 0.6642, 0.8534, 0.6158], ["Si", 0.3406, 0.3522, 0.9528], ["Zn", 0.1864, 0.4589, 0.8565], ["Si", 0.1633, 0.8297, 0.9272], ["O", 0.6773, 0.1145, 0.7633], ["O", 0.1195, 0.2327, 0.8554], ["O", 0.834, 0.6639, 0.9651], ["Si", 0.8509, 0.6474, 0.931]]}, "structure_after_r2scan": {"lattice_angstrom": [[9.228, 5.328, 0.0], [-9.228, 5.328, 0.0], [0.0, 0.0, 47.291]], "sites_fractional": [["Si", 0.998, 0.5011, 0.5785], ["Si", 0.1667, 0.8359, 0.5775], ["Si", 0.0008, 0.9998, 0.5797], ["Si", 0.1623, 0.3375, 0.5791], ["Si", 0.3333, 0.6691, 0.5805], ["Si", 0.3375, 0.1723, 0.5805], ["Si", 0.4981, 0.4999, 0.5795], ["Si", 0.6645, 0.8369, 0.5814], ["Si", 0.4995, 0.002, 0.5805], ["Si", 0.6647, 0.3367, 0.5792], ["Si", 0.8351, 0.6695, 0.5789], ["Si", 0.8343, 0.171, 0.579], ["C", 0.1665, 0.6685, 0.5664], ["C", 0.333, 0.0038, 0.5665], ["C", 0.1671, 0.17, 0.5681], ["C", 0.3326, 0.5019, 0.567], ["C", 0.4997, 0.8348, 0.5667], ["C", 0.4994, 0.336, 0.5652], ["C", 0.6659, 0.6692, 0.5679], ["C", 0.8335, 0.0015, 0.5676], ["C", 0.6666, 0.1695, 0.5669], ["C", 0.8324, 0.5022, 0.5662], ["C", 0.0001, 0.8353, 0.5649], ["C", 0.9987, 0.3357, 0.5646], ["Si", 0.1669, 0.6668, 0.5262], ["Si", 0.3335, 0.001, 0.5264], ["Si", 0.1669, 0.1672, 0.5268], ["Si", 0.3333, 0.5004, 0.5265], ["Si", 0.5, 0.8334, 0.5268], ["Si", 0.4996, 0.3335, 0.526], ["Si", 0.6662, 0.667, 0.5269], ["Si", 0.8331, 0.9999, 0.5268], ["Si", 0.6665, 0.167, 0.5266], ["Si", 0.833, 0.5001, 0.5262], ["Si", 1.0, 0.8336, 0.5256], ["Si", 0.9996, 0.3336, 0.5256], ["C", 0.1667, 0.5, 0.513], ["C", 0.3333, 0.8333, 0.513], ["C", 0.1667, 1.0, 0.513], ["C", 0.3333, 0.3333, 0.513], ["C", 0.5, 0.6667, 0.513], ["C", 0.5, 0.1667, 0.513], ["C", 0.6667, 0.5, 0.513], ["C", 0.8333, 0.8333, 0.513], ["C", 0.6667, 1.0, 0.513], ["C", 0.8333, 0.3333, 0.513], ["C", 0.0, 0.6667, 0.513], ["C", 0.0, 0.1667, 0.513], ["Si", 0.1667, 0.5, 0.473], ["Si", 0.3333, 0.8333, 0.473], ["Si", 0.1667, 1.0, 0.473], ["Si", 0.3333, 0.3333, 0.473], ["Si", 0.5, 0.6667, 0.473], ["Si", 0.5, 0.1667, 0.473], ["Si", 0.6667, 0.5, 0.473], ["Si", 0.8333, 0.8333, 0.473], ["Si", 0.6667, 1.0, 0.473], ["Si", 0.8333, 0.3333, 0.473], ["Si", 0.0, 0.6667, 0.473], ["Si", 0.0, 0.1667, 0.473], ["C", 0.1667, 0.6667, 0.4597], ["C", 0.3333, 0.0, 0.4597], ["C", 0.1667, 0.1667, 0.4597], ["C", 0.3333, 0.5, 0.4597], ["C", 0.5, 0.8333, 0.4597], ["C", 0.5, 0.3333, 0.4597], ["C", 0.6667, 0.6667, 0.4597], ["C", 0.8333, 0.0, 0.4597], ["C", 0.6667, 0.1667, 0.4597], ["C", 0.8333, 0.5, 0.4597], ["C", 0.0, 0.8333, 0.4597], ["C", 0.0, 0.3333, 0.4597], ["Si", 0.1667, 0.6667, 0.4197], ["Si", 0.3333, 0.0, 0.4197], ["Si", 0.1667, 0.1667, 0.4197], ["Si", 0.3333, 0.5, 0.4197], ["Si", 0.5, 0.8333, 0.4197], ["Si", 0.5, 0.3333, 0.4197], ["Si", 0.6667, 0.6667, 0.4197], ["Si", 0.8333, 0.0, 0.4197], ["Si", 0.6667, 0.1667, 0.4197], ["Si", 0.8333, 0.5, 0.4197], ["Si", 0.0, 0.8333, 0.4197], ["Si", 0.0, 0.3333, 0.4197], ["C", 1.0, 0.5, 0.4066], ["C", 0.1667, 0.8333, 0.4066], ["C", 0.0, 0.0, 0.4066], ["C", 0.1667, 0.3333, 0.4066], ["C", 0.3333, 0.6667, 0.4066], ["C", 0.3333, 0.1667, 0.4066], ["C", 0.5, 0.5, 0.4066], ["C", 0.6667, 0.8333, 0.4066], ["C", 0.5, 1.0, 0.4066], ["C", 0.6667, 0.3333, 0.4066], ["C", 0.8333, 0.6667, 0.4066], ["C", 0.8333, 0.1667, 0.4066], ["Si", 1.0, 0.5, 0.3665], ["Si", 0.1667, 0.8333, 0.3665], ["Si", 0.0, 0.0, 0.3665], ["Si", 0.1667, 0.3333, 0.3665], ["Si", 0.3333, 0.6667, 0.3665], ["Si", 0.3333, 0.1667, 0.3665], ["Si", 0.5, 0.5, 0.3665], ["Si", 0.6667, 0.8333, 0.3665], ["Si", 0.5, 1.0, 0.3665], ["Si", 0.6667, 0.3333, 0.3665], ["Si", 0.8333, 0.6667, 0.3665], ["Si", 0.8333, 0.1667, 0.3665], ["C", 0.1667, 0.6667, 0.3532], ["C", 0.3333, 0.0, 0.3532], ["C", 0.1667, 0.1667, 0.3532], ["C", 0.3333, 0.5, 0.3532], ["C", 0.5, 0.8333, 0.3532], ["C", 0.5, 0.3333, 0.3532], ["C", 0.6667, 0.6667, 0.3532], ["C", 0.8333, 0.0, 0.3532], ["C", 0.6667, 0.1667, 0.3532], ["C", 0.8333, 0.5, 0.3532], ["C", 0.0, 0.8333, 0.3532], ["C", 0.0, 0.3333, 0.3532], ["H", 0.1667, 0.6667, 0.3305], ["H", 0.3333, 0.0, 0.3305], ["H", 0.1667, 0.1667, 0.3305], ["H", 0.3333, 0.5, 0.3305], ["H", 0.5, 0.8333, 0.3305], ["H", 0.5, 0.3333, 0.3305], ["H", 0.6667, 0.6667, 0.3305], ["H", 0.8333, 0.0, 0.3305], ["H", 0.6667, 0.1667, 0.3305], ["H", 0.8333, 0.5, 0.3305], ["H", 0.0, 0.8333, 0.3305], ["H", 0.0, 0.3333, 0.3305], ["Si", 0.985, 0.485, 0.9967], ["Si", 0.1696, 0.8333, 0.9962], ["Si", 0.0009, 0.9984, 0.9997], ["Si", 0.1681, 0.3325, 0.0002], ["Si", 0.3414, 0.6702, 0.9976], ["Si", 0.3319, 0.1687, 0.9996], ["Si", 0.5005, 0.4979, 0.0018], ["Si", 0.6678, 0.8283, 0.0015], ["Si", 0.5032, 0.004, 0.0008], ["Si", 0.6628, 0.3305, 0.0028], ["Si", 0.8346, 0.665, 0.9995], ["Si", 0.8277, 0.1546, 0.0009], ["C", 0.1637, 0.6602, 0.0081], ["C", 0.3323, 0.9997, 0.0116], ["C", 0.1664, 0.1662, 0.0137], ["C", 0.334, 0.5023, 0.0133], ["C", 0.5014, 0.8348, 0.0133], ["C", 0.4971, 0.3305, 0.0146], ["C", 0.6681, 0.6628, 0.0138], ["C", 0.8334, 0.994, 0.0142], ["C", 0.6681, 0.1662, 0.0149], ["C", 0.8324, 0.4986, 0.0135], ["C", 0.0034, 0.831, 0.012], ["C", 0.9973, 0.3275, 0.0115], ["Si", 0.1655, 0.665, 0.0514], ["Si", 0.3324, 1.0, 0.0525], ["Si", 0.1667, 0.1665, 0.0532], ["Si", 0.3333, 0.501, 0.0531], ["Si", 0.5, 0.8334, 0.0531], ["Si", 0.4989, 0.3325, 0.0538], ["Si", 0.6672, 0.6658, 0.0535], ["Si", 0.8334, 0.9988, 0.0535], ["Si", 0.6669, 0.1662, 0.0539], ["Si", 0.8339, 0.5003, 0.0532], ["Si", 0.0012, 0.8328, 0.0524], ["Si", 0.9995, 0.3325, 0.0525], ["C", 0.1667, 0.5, 0.0664], ["C", 0.3333, 0.8333, 0.0664], ["C", 0.1667, 1.0, 0.0664], ["C", 0.3333, 0.3333, 0.0664], ["C", 0.5, 0.6667, 0.0664], ["C", 0.5, 0.1667, 0.0664], ["C", 0.6667, 0.5, 0.0664], ["C", 0.8333, 0.8333, 0.0664], ["C", 0.6667, 1.0, 0.0664], ["C", 0.8333, 0.3333, 0.0664], ["C", 0.0, 0.6667, 0.0664], ["C", 0.0, 0.1667, 0.0664], ["Si", 0.1667, 0.5, 0.1065], ["Si", 0.3333, 0.8333, 0.1065], ["Si", 0.1667, 1.0, 0.1065], ["Si", 0.3333, 0.3333, 0.1065], ["Si", 0.5, 0.6667, 0.1065], ["Si", 0.5, 0.1667, 0.1065], ["Si", 0.6667, 0.5, 0.1065], ["Si", 0.8333, 0.8333, 0.1065], ["Si", 0.6667, 1.0, 0.1065], ["Si", 0.8333, 0.3333, 0.1065], ["Si", 0.0, 0.6667, 0.1065], ["Si", 0.0, 0.1667, 0.1065], ["C", 0.1667, 0.6667, 0.1198], ["C", 0.3333, 0.0, 0.1198], ["C", 0.1667, 0.1667, 0.1198], ["C", 0.3333, 0.5, 0.1198], ["C", 0.5, 0.8333, 0.1198], ["C", 0.5, 0.3333, 0.1198], ["C", 0.6667, 0.6667, 0.1198], ["C", 0.8333, 0.0, 0.1198], ["C", 0.6667, 0.1667, 0.1198], ["C", 0.8333, 0.5, 0.1198], ["C", 0.0, 0.8333, 0.1198], ["C", 0.0, 0.3333, 0.1198], ["Si", 0.1667, 0.6667, 0.1597], ["Si", 0.3333, 0.0, 0.1597], ["Si", 0.1667, 0.1667, 0.1597], ["Si", 0.3333, 0.5, 0.1597], ["Si", 0.5, 0.8333, 0.1597], ["Si", 0.5, 0.3333, 0.1597], ["Si", 0.6667, 0.6667, 0.1597], ["Si", 0.8333, 0.0, 0.1597], ["Si", 0.6667, 0.1667, 0.1597], ["Si", 0.8333, 0.5, 0.1597], ["Si", 0.0, 0.8333, 0.1597], ["Si", 0.0, 0.3333, 0.1597], ["C", 1.0, 0.5, 0.1729], ["C", 0.1667, 0.8333, 0.1729], ["C", 0.0, 0.0, 0.1729], ["C", 0.1667, 0.3333, 0.1729], ["C", 0.3333, 0.6667, 0.1729], ["C", 0.3333, 0.1667, 0.1729], ["C", 0.5, 0.5, 0.1729], ["C", 0.6667, 0.8333, 0.1729], ["C", 0.5, 1.0, 0.1729], ["C", 0.6667, 0.3333, 0.1729], ["C", 0.8333, 0.6667, 0.1729], ["C", 0.8333, 0.1667, 0.1729], ["Si", 1.0, 0.5, 0.213], ["Si", 0.1667, 0.8333, 0.213], ["Si", 0.0, 0.0, 0.213], ["Si", 0.1667, 0.3333, 0.213], ["Si", 0.3333, 0.6667, 0.213], ["Si", 0.3333, 0.1667, 0.213], ["Si", 0.5, 0.5, 0.213], ["Si", 0.6667, 0.8333, 0.213], ["Si", 0.5, 1.0, 0.213], ["Si", 0.6667, 0.3333, 0.213], ["Si", 0.8333, 0.6667, 0.213], ["Si", 0.8333, 0.1667, 0.213], ["C", 0.1667, 0.6667, 0.2263], ["C", 0.3333, 0.0, 0.2263], ["C", 0.1667, 0.1667, 0.2263], ["C", 0.3333, 0.5, 0.2263], ["C", 0.5, 0.8333, 0.2263], ["C", 0.5, 0.3333, 0.2263], ["C", 0.6667, 0.6667, 0.2263], ["C", 0.8333, 0.0, 0.2263], ["C", 0.6667, 0.1667, 0.2263], ["C", 0.8333, 0.5, 0.2263], ["C", 0.0, 0.8333, 0.2263], ["C", 0.0, 0.3333, 0.2263], ["H", 0.1667, 0.6667, 0.2489], ["H", 0.3333, 0.0, 0.2489], ["H", 0.1667, 0.1667, 0.2489], ["H", 0.3333, 0.5, 0.2489], ["H", 0.5, 0.8333, 0.2489], ["H", 0.5, 0.3333, 0.2489], ["H", 0.6667, 0.6667, 0.2489], ["H", 0.8333, 0.0, 0.2489], ["H", 0.6667, 0.1667, 0.2489], ["H", 0.8333, 0.5, 0.2489], ["H", 0.0, 0.8333, 0.2489], ["H", 0.0, 0.3333, 0.2489], ["Zn", 0.6785, 0.3258, 0.795], ["O", 0.2971, 0.9141, 0.7325], ["Si", 0.9539, 0.0956, 0.8702], ["O", 0.0177, 0.3869, 0.837], ["O", 0.8577, 0.1941, 0.6135], ["Zn", 0.3091, 0.0064, 0.6984], ["O", 0.282, 0.1635, 0.6994], ["Zn", 0.6859, 0.8091, 0.8095], ["O", 0.7834, 0.8373, 0.6633], ["O", 0.5187, 0.023, 0.9664], ["O", 0.7987, 0.1192, 0.9671], ["Zn", 0.3382, 0.8472, 0.6328], ["O", 0.1973, 0.3641, 0.7141], ["O", 0.0002, 0.9983, 0.9664], ["O", 0.287, 0.1336, 0.8227], ["Si", 0.3826, 0.0513, 0.8241], ["O", 0.5144, 0.4848, 0.875], ["O", 0.2448, 0.5983, 0.6735], ["O", 0.489, 0.4796, 0.6149], ["O", 0.3059, 0.5553, 0.8862], ["O", 0.2792, 0.7834, 0.9098], ["O", 0.69, 0.0206, 0.6615], ["Zn", 0.0011, 0.9736, 0.7817], ["O", 0.6823, 0.4678, 0.8192], ["Si", 0.3202, 0.7251, 0.8815], ["O", 0.8302, 0.1432, 0.8609], ["O", 0.1902, 0.6354, 0.7503], ["O", 0.5157, 0.5202, 0.7053], ["Zn", 0.0648, 0.0561, 0.9313], ["O", 0.4392, 0.8454, 0.7694], ["Si", 0.8663, 0.7678, 0.679], ["Zn", 0.1546, 0.2783, 0.7532], ["Zn", 0.3856, 0.5364, 0.729], ["O", 0.7562, 0.4709, 0.9237], ["O", 0.3644, 0.1974, 0.6153], ["O", 0.7945, 0.2312, 0.7172], ["Si", 0.434, 0.5156, 0.8997], ["O", 0.4848, 0.4828, 0.9671], ["O", 0.1405, 0.352, 0.6138], ["Si", 0.5338, 0.7648, 0.9444], ["O", 0.529, 0.6317, 0.8009], ["O", 0.3123, 0.4588, 0.7677], ["O", 0.0355, 0.6396, 0.8059], ["O", 0.9253, 0.846, 0.7097], ["Si", 0.6083, 0.4626, 0.6901], ["Zn", 0.8486, 0.6391, 0.8106], ["O", 0.2595, 0.3366, 0.6607], ["O", 0.3813, 0.6943, 0.9629], ["O", 0.5363, 0.3648, 0.6616], ["O", 0.981, 0.3407, 0.6608], ["O", 0.9292, 0.438, 0.9629], ["O", 0.7836, 0.3738, 0.8665], ["O", 0.9904, 0.4831, 0.6133], ["O", 0.768, 0.5968, 0.6811], ["O", 0.8577, 0.8108, 0.7978], ["Si", 0.1999, 0.2199, 0.8253], ["O", 0.3273, 0.6671, 0.6151], ["O", 0.6607, 0.8061, 0.9673], ["O", 0.9101, 0.9404, 0.8568], ["O", 0.6488, 0.3499, 0.6135], ["Zn", 0.9565, 0.2603, 0.8014], ["O", 0.3319, 0.1978, 0.9646], ["O", 0.1898, 0.6777, 0.8572], ["Si", 0.8142, 0.1441, 0.7437], ["O", 0.013, 0.6709, 0.9244], ["Zn", 0.6401, 0.426, 0.8603], ["Zn", 0.855, 0.1583, 0.6777], ["Zn", 0.0824, 0.4719, 0.6949], ["O", 0.5178, 0.6533, 0.92], ["O", 0.2972, 0.3969, 0.8222], ["Si", 0.6594, 0.0676, 0.9463], ["O", 0.0119, 0.8163, 0.6599], ["Zn", 0.3149, 0.5134, 0.6418], ["O", 0.1938, 0.8491, 0.9614], ["O", 0.8119, 0.7371, 0.9114], ["O", 0.5062, 0.7476, 0.6631], ["O", 0.144, 0.943, 0.9113], ["O", 0.9819, 0.1126, 0.903], ["O", 0.1534, 0.8341, 0.6134], ["O", 0.6499, 0.3664, 0.7111], ["O", 0.3528, 0.8812, 0.6739], ["O", 0.9512, 0.5115, 0.7137], ["O", 0.2717, 0.6174, 0.8097], ["Si", 0.3254, 0.7901, 0.7429], ["O", 0.6506, 0.3234, 0.9687], ["Si", 0.9683, 0.0078, 0.7192], ["Zn", 0.5987, 0.0032, 0.8544], ["O", 0.5986, 0.921, 0.9277], ["Si", 0.9901, 0.3424, 0.627], ["Si", 0.5536, 0.9887, 0.7861], ["O", 0.62, 0.9467, 0.8128], ["Si", 0.8473, 0.2997, 0.8473], ["O", 0.4866, 0.1002, 0.8506], ["Si", 0.208, 0.2543, 0.6896], ["Si", 0.361, 0.5366, 0.7988], ["Si", 0.0059, 0.8302, 0.6261], ["Si", 0.663, 0.8702, 0.6499], ["O", 0.718, 0.2128, 0.9272], ["O", 0.4099, 0.7443, 0.7173], ["O", 0.0778, 0.0641, 0.7461], ["O", 0.3448, 0.3691, 0.9194], ["Si", 0.1912, 0.7013, 0.8225], ["O", 0.4886, 0.0972, 0.7951], ["O", 0.1936, 0.341, 0.9654], ["Zn", 0.0083, 0.5584, 0.7652], ["O", 0.8629, 0.6892, 0.6134], ["O", 0.0775, 0.1635, 0.8005], ["O", 0.008, 0.9755, 0.6144], ["Zn", 0.9605, 0.8633, 0.8883], ["Si", 0.7736, 0.3631, 0.945], ["Si", 0.3815, 0.7501, 0.683], ["O", 0.9601, 0.2556, 0.7607], ["O", 0.4765, 0.8206, 0.8692], ["Si", 0.7974, 0.3884, 0.7248], ["O", 0.822, 0.0082, 0.7301], ["O", 0.4926, 0.0001, 0.6141], ["Si", 0.5064, 0.343, 0.6284], ["O", 0.7785, 0.2445, 0.8155], ["O", 0.0231, 0.1225, 0.6922], ["O", 0.8022, 0.4144, 0.7596], ["O", 0.2754, 0.8779, 0.8188], ["O", 0.6632, 0.8417, 0.616], ["Si", 0.341, 0.3478, 0.9532], ["Zn", 0.1883, 0.4376, 0.8565], ["Si", 0.1657, 0.8182, 0.9274], ["O", 0.6774, 0.0891, 0.7637], ["O", 0.1196, 0.2115, 0.8555], ["O", 0.8349, 0.6608, 0.9651], ["Si", 0.8506, 0.6421, 0.9314]]}, "definitions": "The barrier for holes is the channel's valence edge less the insulator's, and that for electrons is the insulator's conduction edge less the channel's. By our own rule, the glass's valence edge passes over one filled level for every 20 anions, which in oxides usually puts it 0.2 to 0.7 eV under the highest, and with nitrogen can put it further. Its conduction edge passes over up to as many empty levels that are spread over fewer than ten atoms.", "run_times": ["r²SCAN and HSE06 on the channel's crystal (8 atoms): 8 s on 16 vCPUs (Intel Xeon).", "melt, quench and vibrations of the glass with PET-MAD, 6 runs (122 atoms): 2,697 to 2,878 s each on 4 vCPUs (AMD EPYC).", "r²SCAN relaxation of the glass in the DFT code, 6 runs (122 atoms): 126 to 571 s each on 16 vCPUs (AMD EPYC).", "levels of the glass in the DFT code, once with HSE06 and twice with dielectric-dependent PBE0, 6 runs (122 atoms): 327 to 567 s each on 16 vCPUs (AMD EPYC, Intel Xeon).", "melt and quench of the insulator on the channel with PET-MAD, 10 runs (297 atoms): 1,307 to 3,585 s each on 16 vCPUs (AMD EPYC).", "r²SCAN relaxation of the stack in the DFT code, 10 runs (393 atoms): 208 to 593 s each on 16 vCPUs (Intel Xeon)."]}